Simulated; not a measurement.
{"material": "amorphous Ta₇₀Ge₁₆Pb₉Ti₅ oxide", "family": "optical oxide films and glasses", "design": {"base": "Ta", "second": "Pb", "second_percent": 9, "third": "Ti", "third_percent": 5, "fourth": "Ge", "fourth_percent": 16}, "nominal_atomic_percent": {"Ge": 4.91, "O": 69.33, "Pb": 2.76, "Ta": 21.47, "Ti": 1.53}, "method": "One cell of this glass, which learned potentials quenched from the melt and DFT then relaxed. One cell's values scatter about the glass's. Springs kept the hot anions from pairing. So fast a quench leaves more disorder than a real glass has, and the composition may really crystallise or unmix. VASP then calculated the cells in r²SCAN+rVV10 at one k-point, without spin. A cell counts as relaxed if no force is over 0.15 eV/Å. A learned potential proposes how the ions follow a strain or a field, and directions in which it slides are pinned. That can leave one cell's modulus a fifth too high. The moduli are Voigt's averages, an upper bound. Neighbours are counted within 1.32 times the cation's usual distance to its three nearest anions, and their means are over the cations. The mean bond length averages each kind of bond's median. The formation energy is from the elements' crystals and molecules, whose runs had their own cutoff and k-meshes, with no correction. The electrons' responses are plain r²SCAN's. The spectrum is of independent electrons on a finer mesh, with the empty bands raised by HSE06's shift. Tauc's line is fitted where α is 30,000 to 200,000 per cm, and no gap is given where it ends well below the cells' lowest transitions. The index is at 633 nm, from ε∞ in a finite field, with that spectrum's dispersion.", "check_against_measurements": {"summary": "Against measurements on dense films and bulk glasses of oxides and oxynitrides, this method's mean error, and its root-mean-square error in a change, were: density 1% low and 5% (45 cases); Young's modulus 18% low and 21% (29 cases); index 1% high and 3% (34 cases); dielectric constant κ 3% low and 37% (76 cases); Tauc gap 13% low and 23% (31 cases, and 1 with no value). Over amorphous materials of all sorts, they were 1% high and 2% for 50 bond lengths, and 1% high and 13% for 53 coordination numbers. No formation energy or thermal conductivity was compared.", "properties": {"density": {"bar": "met", "least_change_taken_as_resolved": "12%"}, "Young's modulus": {"bar": "missed, with an error in a change of 21% (23% among films), against a bar of 11% and 64% for predicting no change", "least_change_taken_as_resolved": "26%"}, "refractive index": {"bar": "missed, with an error in a change of 4.1% among films, against a bar of 3.5% and 19% for predicting no change", "least_change_taken_as_resolved": "7%"}, "dielectric constant κ": {"bar": "missed, with an error in a change of 37% (45% among films), against a bar of 15% and 90% for predicting no change", "least_change_taken_as_resolved": "57%"}, "Tauc gap": {"bar": "missed, with an error in a change of 23%, against a bar of 9% and 39% for predicting no change", "least_change_taken_as_resolved": "26%"}, "mean bond length": {"bar": "missed, with an error in a change of 2.7% among films, against a bar of 2% and 22% for predicting no change", "least_change_taken_as_resolved": "4%"}, "mean coordination number": {"bar": "missed, with an error in a change of 13% (15% among films), against a bar of 10% and 69% for predicting no change", "least_change_taken_as_resolved": "17%"}}}, "atoms_in_the_cell": {"Ge": 5, "O": 70, "Pb": 3, "Ta": 22, "Ti": 1}, "density_g_per_cm3": 7.517, "youngs_modulus_gpa": 95.925, "mean_coordination": 5.774, "mean_bond_length_angstrom": 2.03, "formation_energy_ev_per_atom": -2.754, "static_dielectric_constant": 20.513, "refractive_index": 2.142, "tauc_gap_ev": 4.562, "bulk_modulus_gpa": 69.623, "shear_modulus_gpa": 37.755, "electronic_dielectric_constant": 4.398, "hse06_gap_between_levels_at_gamma_ev": 4.476, "failures": [], "structure_from_the_learned_potential": {"cubic_cell_side_angstrom": 11.324, "positions_angstrom": {"Ge": [[5.542, 6.749, 11.273], [8.758, 7.58, 3.119], [5.529, 1.494, 0.466], [5.788, 1.98, 7.017], [0.908, 5.357, 4.152]], "O": [[4.984, 10.985, 4.985], [4.156, 4.899, 2.246], [7.55, 9.764, 0.201], [1.639, 0.425, 7.166], [2.329, 4.336, 4.344], [1.942, 4.706, 0.131], [1.846, 3.277, 7.033], [8.188, 11.208, 2.848], [5.301, 5.677, 8.21], [4.781, 7.45, 1.311], [2.976, 2.782, 1.78], [7.806, 7.579, 8.233], [1.405, 9.331, 8.069], [9.043, 1.868, 7.242], [0.288, 9.844, 4.121], [9.422, 8.267, 10.347], [7.826, 10.502, 8.873], [10.711, 3.788, 7.663], [0.333, 9.752, 10.536], [10.741, 0.908, 2.988], [10.991, 4.711, 5.173], [1.95, 5.22, 8.838], [4.001, 1.715, 6.919], [5.866, 5.979, 3.987], [6.731, 0.499, 6.609], [9.13, 8.89, 4.105], [10.055, 9.997, 1.562], [0.072, 6.701, 11.131], [2.322, 0.019, 9.791], [3.348, 8.003, 9.28], [6.113, 7.957, 10.176], [7.245, 1.256, 0.414], [7.234, 3.96, 2.665], [9.847, 0.812, 0.134], [5.681, 1.763, 8.773], [5.051, 1.18, 2.133], [3.56, 7.776, 3.641], [5.24, 3.376, 4.284], [0.229, 2.974, 1.05], [0.452, 5.313, 2.459], [8.714, 5.864, 3.551], [3.987, 10.625, 8.033], [6.332, 8.62, 4.52], [6.841, 5.619, 0.264], [0.297, 1.627, 9.189], [8.368, 4.938, 8.746], [8.569, 3.406, 4.958], [9.537, 0.048, 5.426], [5.259, 9.725, 2.553], [4.242, 5.718, 10.623], [1.048, 7.071, 4.426], [2.703, 10.301, 3.011], [1.573, 0.3, 0.984], [9.773, 7.36, 1.694], [10.283, 10.796, 8.093], [4.628, 0.424, 10.737], [1.095, 8.497, 1.787], [2.565, 9.276, 5.612], [0.221, 2.011, 5.38], [5.19, 8.705, 7.035], [5.148, 3.123, 0.028], [9.457, 4.661, 0.816], [2.823, 2.577, 9.4], [6.423, 3.509, 6.517], [7.969, 9.656, 6.43], [3.051, 1.611, 4.301], [7.248, 7.372, 2.182], [7.464, 5.748, 5.991], [11.105, 4.246, 10.041], [3.12, 6.999, 7.007]], "Pb": [[2.832, 9.893, 0.262], [9.179, 2.839, 9.499], [10.564, 6.286, 8.929]], "Ta": [[10.17, 3.157, 5.946], [3.885, 0.957, 8.97], [0.04, 1.176, 1.259], [3.502, 6.246, 8.695], [5.354, 7.614, 3.158], [8.398, 11.178, 1.015], [7.128, 5.904, 7.78], [1.849, 8.736, 3.909], [10.964, 8.502, 0.627], [6.844, 4.367, 4.64], [7.772, 8.863, 9.769], [3.662, 4.149, 0.675], [3.17, 8.934, 7.395], [0.131, 4.918, 0.665], [9.931, 10.636, 3.792], [0.688, 10.852, 8.934], [8.006, 5.338, 1.747], [8.694, 11.298, 7.204], [4.352, 11.131, 3.247], [1.132, 3.316, 8.829], [2.084, 1.746, 5.992], [6.177, 9.788, 5.942]], "Ti": [[3.592, 3.36, 3.456]]}}, "structure_relaxed_by_dft": {"cubic_cell_side_angstrom": 11.065, "positions_angstrom": {"Ge": [[5.127, 6.408, 10.839], [8.815, 7.193, 3.052], [5.417, 1.473, 0.488], [5.874, 2.027, 6.971], [1.079, 5.086, 3.982]], "O": [[5.117, 10.864, 4.86], [3.737, 4.385, 1.972], [7.234, 9.63, 0.264], [2.055, 0.737, 7.38], [2.344, 3.904, 4.442], [1.373, 4.088, 10.745], [1.903, 3.432, 7.131], [8.242, 0.085, 2.908], [4.903, 5.477, 7.998], [4.753, 7.539, 1.006], [2.265, 2.309, 1.441], [7.976, 7.694, 8.02], [1.186, 9.307, 7.71], [8.944, 1.905, 7.252], [0.4, 9.434, 4.28], [9.192, 8.017, 10.39], [7.695, 10.313, 8.765], [10.458, 4.005, 7.481], [0.471, 9.288, 10.277], [11.035, 0.524, 2.78], [10.769, 4.476, 4.846], [1.492, 5.435, 8.589], [4.106, 1.914, 6.789], [5.855, 5.813, 3.296], [6.759, 0.581, 6.526], [9.002, 8.553, 4.071], [9.719, 9.463, 1.646], [0.262, 6.531, 10.849], [2.787, 10.402, 9.155], [3.326, 7.906, 9.162], [6.098, 7.333, 9.671], [7.13, 1.326, 0.539], [7.009, 3.563, 2.775], [9.813, 0.694, 0.268], [5.646, 1.717, 8.704], [4.798, 1.516, 2.193], [3.671, 7.598, 3.39], [5.075, 3.489, 4.402], [10.636, 3.015, 1.182], [0.941, 4.969, 2.242], [8.395, 5.562, 3.607], [4.5, 10.369, 7.44], [6.056, 8.468, 4.53], [6.224, 5.182, 0.307], [0.28, 1.739, 9.023], [7.797, 5.193, 8.491], [8.414, 3.277, 4.936], [9.536, 0.065, 5.388], [5.254, 9.728, 2.366], [3.664, 5.491, 10.399], [1.284, 6.772, 4.36], [2.664, 10.164, 2.891], [1.328, 0.4, 10.916], [10.121, 6.787, 1.937], [10.176, 10.607, 8.167], [4.491, 0.37, 10.558], [1.287, 8.329, 1.844], [2.849, 9.237, 5.461], [0.37, 1.887, 5.466], [5.49, 8.063, 7.099], [4.877, 3.016, 10.998], [8.832, 4.851, 0.844], [2.831, 2.503, 9.427], [6.475, 3.552, 6.51], [7.821, 9.503, 6.269], [3.097, 1.503, 4.237], [7.367, 7.312, 1.981], [6.924, 5.921, 5.813], [10.299, 4.345, 9.856], [2.84, 7.134, 6.831]], "Pb": [[3.158, 9.403, 0.307], [8.296, 3.242, 9.475], [10.138, 6.44, 8.546]], "Ta": [[10.007, 3.064, 5.921], [3.813, 0.991, 8.69], [0.44, 1.382, 1.201], [3.174, 6.193, 8.389], [5.462, 7.72, 2.918], [8.334, 10.95, 1.07], [6.6, 6.363, 7.612], [2.005, 8.498, 3.879], [10.9, 8.234, 0.664], [6.826, 4.341, 4.697], [7.614, 8.665, 9.681], [3.132, 3.658, 0.336], [2.987, 9.034, 7.414], [10.755, 4.952, 0.776], [9.864, 10.279, 3.768], [0.784, 10.811, 9.057], [7.261, 5.131, 1.878], [8.649, 11.063, 7.145], [4.259, 11.048, 3.268], [0.852, 3.517, 8.859], [2.212, 2.023, 5.968], [5.984, 9.615, 6.107]], "Ti": [[3.701, 3.161, 3.354]]}}, "run_times": ["melt and quench on the learned potential PET-MAD-S 1.6 (with VASP's single points, to correct its pressure), 6 runs (101 to 104 atoms): 8,458 to 15,700 s each on 4 vCPUs (AMD EPYC, Intel Xeon).", "r²SCAN+rVV10 relaxation in VASP, 6 runs (101 to 104 atoms): 1,660 to 5,478 s each on 16 vCPUs (AMD EPYC, Intel Xeon).", "r²SCAN response to a field in VASP, 4 runs (101 to 104 atoms): 1,625 to 3,598 s each on 16 vCPUs (AMD EPYC, Intel Xeon).", "r²SCAN+rVV10 force constants in VASP, 4 runs (101 to 104 atoms): 1,223 to 2,710 s each on 16 vCPUs (AMD EPYC).", "r²SCAN+rVV10 elastic constants in VASP, 5 runs (101 to 104 atoms): 1,938 to 4,095 s each on 16 vCPUs (AMD EPYC, Intel Xeon).", "HSE06 levels in VASP, 4 runs (101 to 104 atoms): 320 to 483 s each on 16 vCPUs (AMD EPYC, Intel Xeon).", "r²SCAN optical spectrum in VASP, 4 runs (101 to 104 atoms): 911 to 1,102 s each on 16 vCPUs (AMD EPYC).", "r²SCAN response to a field in VASP (again, by damped steps, as the Born charges had missed their sum rule), 2 runs (101 to 104 atoms): 5,296 to 5,892 s each on 16 vCPUs (AMD EPYC).", "r²SCAN+rVV10 elastic constants in VASP, with no result: 2,485 s on 16 vCPUs (AMD EPYC)."]}